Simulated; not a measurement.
{"formula": "Cu2(OH)3Cl", "space_group": "P2_1/m", "property": "Bader charges", "method": {"name": "r²SCAN+U+rVV10 (U = 3 eV on Cu), with Bader's analysis of the density", "program": "our DFT code", "known_error": "In our tests on over 100 crystals, our DFT code's and VASP's mean charges of an element differed by 0.01 e in the median, and by about 0.3 e at most, in perchlorates, where our DFT code's match a calculation with all the electrons."}, "notes": ["A Bader charge is not an oxidation state: in a salt it's usually smaller, and in an alloy it also counts how the atoms share the space.", "Our own script averages the atoms' charges, and gives any maximum of the density on a bond between two like atoms of a non-metal or metalloid to those atoms.", "The remaining notes are on the crystal's structure and ground state.", "A real form can lie above another if it is made at high pressure or temperature. DFT can also misrank two forms, as r²SCAN puts rutile above anatase, and hcp Co above bcc.", "In our tests on ten oxides and oxychlorides of divalent Cu, the gap in r²SCAN with a U missed measured ones by 0.4 eV on average, and was from 1.0 too narrow to 0.4 too wide.", "r²SCAN+U+rVV10 can choose the wrong magnetic order, or give one to a crystal that really has none."], "values": {"mean_charges_e": {"Cu": 1.25, "O": -1.19, "H": 0.6, "Cl": -0.73}, "mean_basin_volumes_Å3": {"Cu": 9.7, "O": 13.3, "H": 2.5, "Cl": 29.1}}, "structure": {"cell": {"a": 5.593, "b": 6.075, "c": 5.657, "beta": 93.17}, "sites": [["Cu", "2a", 0, 0, 0], ["Cu", "2e", 0.4996, 0.25, 0.9889], ["O", "2e", 0.1272, 0.25, 0.1731], ["O", "4f", 0.317, 0.5067, 0.854], ["H", "2e", 0.0745, 0.25, 0.3337], ["H", "4f", 0.3008, 0.5306, 0.6833], ["Cl", "2e", 0.7952, 0.25, 0.6298]], "relaxed_in": "r²SCAN+U+rVV10 (U = 3 eV on Cu)", "starting_structure": "a measured one from the Crystallography Open Database"}, "ground_state": {"method": "r²SCAN+U+rVV10", "program": "our DFT code", "energy_above_hull_meV_per_atom": 6, "magnetic_order": "antiferromagnetic"}, "notes_on_the_results": {"notes": ["The remaining notes are on the crystal's structure and ground state.", "The crystal lies 6 meV per atom above another structure of this formula, a measured one (COD 9007718) in space group Pnma."]}, "run_times": {"this_property": ["Our DFT code, r²SCAN+U+rVV10 single point with Bader charges (36 atoms, 108 k-points, spin-polarised): 51 s on 16 vCPUs (AMD EPYC)."]}}